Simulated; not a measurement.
{"film": "amorphous Ga–Zn oxide (Ga:Zn = 2:1)", "defect": "an oxygen vacancy", "method": "Plane-wave PAW DFT in VASP 6.6.1, with the potentials In_d, Ga_d_GW, Zn, O and H, at 450 eV, in a periodic amorphous cell of about 72 metal atoms, made self-consistent at the one k-point (¼, ¼, ¼). Each run begins with a rough one in PBEsol, which in a charged cell gives a BRMIX warning, as it starts from neutral atoms. Every run is a single point at a structure that r²SCAN relaxed in our DFT code, in a cell that a learned potential had quenched. A defect's structure is a minimum from a search about one site. It needn't be the lowest there, nor its charge the stable one. The cell has one defect for about 100 O, and a uniform background cancels any charge. Its O are matched to the perfect film's by the least movement, which also names any vacant site, and a distance from the defect is from the nearest of that site and its H. r²SCAN and LAK are meta-GGAs, and HSE06 is a screened hybrid. A quadrupole coupling, as NMR sees it, is C_Q = eQV_zz/h, where V_zz is the largest principal value in size of the electric field gradient at the nucleus, with the atoms at rest and no spin. η is that tensor's asymmetry, from 0 to 1, and near 1 the sign of C_Q means little. Q is 2.85783 for ²H, −25.58 for ¹⁷O, 772 for ¹¹⁵In, 107 for ⁷¹Ga and 122 for ⁶⁷Zn, in mb (Pyykkö, Mol. Phys. 116, 1328, 2018), the last good to 8%. The cores are frozen, so their polarisation is left out. The atoms described are any H, any hydroxyl's O, the nearest metal to any H on metal and, where electrons are trapped, the nearby metal or pair of metals whose spheres gain most s electrons in r²SCAN. Beside an H, those must also match the metals that hold the electrons in our DFT code. If that leaves no O or no metal, the most changed one is added, which is that within 4 Å whose 1s level the defect moves most, up or down. In, Ga and Zn count as bonded to O within 2.65, 2.35 and 2.5 Å, and to H within 2.45, 2.2 and 2.25, and H to O within 1.3.", "film's_making": "The film is modelled by 8 cubic, periodic and stoichiometric cells of 168 atoms, with no surface and no hydrogen of their own. A learned potential cooled each from a melt, at 10 K/ps from 1,900 to 700 K, at no pressure. r²SCAN relaxed the cells to zero pressure, though a cube keeps a shear stress of about 1 GPa, and aged them: it put a vacancy (neutral, and +2) or a proton at each O, or a hydride beside each metal atom, relaxed, undid that and relaxed again, and kept any form that was over 0.04 eV lower with no O–O or metal–metal bond. A wider search can still find lower ones. A sputtered or ALD film isn't made so, and its structure may differ.", "known_errors": "Against PySCF's r²SCAN with all electrons in 11 small molecules, the gradients at In, Ga and Zn were on average 10 to 12% too small with the usual potentials, and 2 to 4% with semicore ones, which free the next s and p shells. With either they were about 4% too small at O, and 3% too large at H. In four cells of amorphous InGaZnO₄, semicore potentials raised In's by 10%, Ga's by 9% and Zn's by 4%. No value here is corrected for that. In five defects' cells with the usual potentials, a cutoff of 600 eV or four k-points moved an element's in r²SCAN by under 1% on average. No larger cell was tried, and no second code has repeated a film.", "lab_check": "Against seven measured couplings of Zn, Ga and O in crystalline oxides and hydroxides, r²SCAN's median miss was 20%, which misses our bar of 15%, LAK's 20% and HSE06's 18%. r²SCAN's were 20 to 26% too small at three Ga, 43% at the one Zn, and up to 17% too large at three O. With semicore potentials, which we tried afterwards, its median miss was 18%. We found none at In or H, or in a film.", "series": "Quadrupole couplings: oxygen vacancies in amorphous Ga–Zn oxide (Ga:Zn = 2:1)", "cell": {"name": "cell 3, site 167", "atoms_with_no_defect": "Ga48 Zn24 O96", "side_Å": 12.69, "film's_density_g/cm³": 5.08}, "charge": "+2", "metals_about_the_vacant_site_in_the_perfect_film": "Ga3", "atoms_within_4_Å_of_the_defect_or_described_below,_by_their_numbers_in_this_cell,_xyz_in_Å": "the vacant site: 0.00 0.00 0.00; O 74: 0.28 0.98 1.09; Ga 14: -1.03 1.34 -0.25; Ga 1: 0.53 -0.78 1.66; O 99: 0.89 -1.99 0.19; O 162: -1.73 0.25 -1.55; Ga 26: 1.30 -1.39 -1.55; O 120: -0.24 2.45 -1.49; O 97: 0.81 -0.11 -2.79; O 133: 2.97 -0.62 -0.93; O 150: -0.82 -1.46 2.76; O 127: -2.33 2.10 0.78; Ga 45: 1.09 2.73 1.42; Zn 68: -0.68 1.16 -3.06; O 116: 1.99 -1.19 2.59; O 126: -3.64 -0.27 0.40; Zn 62: 3.65 0.79 0.23; O 102: 2.67 2.60 0.51; Ga 18: -3.54 0.13 -1.43; O 155: 0.89 -2.91 -2.52", "about_this_form": ["The film doesn't go back once this defect is undone, so its changes include a lasting rearrangement."], "nuclei": [{"nucleus": "¹⁷O of atom 99", "is": "the most changed O within 4 Å", "neighbours_(and_how_many_O_each_metal_has)": "Ga at 1.89 Å (4 O), Ga at 1.92 Å (4 O), Ga at 1.94 Å (4 O)", "from_the_defect_Å": 2.19, "in_the_perfect_film": "Ga at 1.82 Å (4 O), Ga at 1.89 Å (5 O), Zn at 2.09 Å (4 O)", "moved_from_there_Å": 0.98, "in_the_perfect_film_in_r²SCAN": {"C_Q_MHz": 5.14, "η": 0.59}, "C_Q_MHz": {"r²SCAN": 6.18, "LAK": 5.84, "HSE06": 6.33}, "η": {"r²SCAN": 0.34, "LAK": 0.38, "HSE06": 0.33}}, {"nucleus": "⁷¹Ga of atom 1", "is": "the most changed metal within 4 Å", "neighbours": "O at 1.78, 1.87, 1.87 and 1.94 Å; nearest metal Zn at 2.83 Å", "from_the_defect_Å": 1.91, "in_the_perfect_film": "O at 1.82, 1.83, 1.85 and 1.86 Å; nearest metal Zn at 2.93 Å", "moved_from_there_Å": 0.5, "in_the_perfect_film_in_r²SCAN": {"C_Q_MHz": 10.9, "η": 0.52}, "C_Q_MHz": {"r²SCAN": 13.3, "LAK": 13.4, "HSE06": 13.9}, "η": {"r²SCAN": 0.72, "LAK": 0.72, "HSE06": 0.72}}], "other_atoms_within_4_Å": {"columns": "the atom (and its neighbours), its distance from the defect in Å, C_Q in MHz in the perfect film in r²SCAN, the same here in r²SCAN, LAK and HSE06, and η here in r²SCAN", "rows": ["O 74 (Ga3, was Ga2Zn) 1.49 5.68 6.30 5.94 6.51 0.37", "Ga 14 (4 O) 1.71 10.1 17.3 17.2 18.0 0.68", "O 162 (Ga2Zn) 2.33 5.85 -4.29 -4.10 -4.40 0.84", "Ga 26 (4 O, was 5 O) 2.46 -17.4 34.0 33.9 34.9 0.13", "O 120 (Ga2Zn) 2.88 4.87 4.70 4.33 4.89 0.36", "O 97 (Ga2Zn) 2.91 5.14 5.70 5.34 5.91 0.49", "O 133 (Ga2Zn) 3.17 5.72 5.96 5.59 6.13 0.48", "O 150 (GaZn2) 3.23 4.82 -3.20 -3.04 -3.34 0.95", "O 127 (Ga3) 3.23 5.49 5.10 4.71 5.32 0.67", "Ga 45 (4 O) 3.27 8.0 20.6 20.5 21.4 0.39", "Zn 68 (5 O, was 4 O) 3.35 24.9 -14.5 -14.9 -15.1 0.64", "O 116 (Ga2) 3.48 -5.60 -5.63 -5.24 -5.90 0.34", "O 126 (Ga3) 3.67 3.56 3.73 3.37 3.94 0.16", "Zn 62 (4 O) 3.74 -24.7 18.8 19.2 -19.3 0.97", "O 102 (Ga2Zn2) 3.76 -4.22 -3.66 -3.37 -3.86 0.65", "Ga 18 (4 O) 3.82 20.9 20.0 20.0 20.7 0.47", "O 155 (GaZn2, was Ga2Zn) 3.95 -5.00 5.77 5.52 5.85 0.61"]}, "run_times": ["r²SCAN ground state, with core levels and field gradients, in VASP, 2 runs (167 to 168 atoms): 547 to 660 s each on 16 vCPUs (AMD EPYC, Intel Xeon).", "LAK ground state, with core levels and field gradients, in VASP (167 atoms): 599 s on 16 vCPUs (AMD EPYC).", "HSE06 ground state, with core levels and field gradients, in VASP (167 atoms): 3,835 s on 16 vCPUs (AMD EPYC)."]}